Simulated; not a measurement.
{"formula": "CsLaPo2", "space_group": "R-3m", "property": "effective masses", "method": {"name": "r²SCAN+rVV10 without spin–orbit coupling or phonons, as the bare bands' conductivity masses, averaged over each edge's carriers at 300 K", "program": "The DFT code and BoltzTraP2 26.3.1", "known_error": "Without spin–orbit coupling, masses in compounds of Tl, Pb, Bi, Po or At can be far off, and in our tests on two lead chalcogenides were about four times the measured ones or more."}, "notes": ["A carrier's mass is the harmonic mean over directions.", "The distance to the next band is the least at one k-point, among the states within 0.1 eV of the edge.", "Spin–orbit coupling on its heavy atoms can change the masses markedly.", "Spin–orbit coupling splits a degenerate valence top, and can make the holes' density-of-states mass lighter.", "Coordinates of k are in the reciprocal axes of the conventional cell.", "The remaining notes are on the crystal's structure and ground state.", "Nearly all the compounds of Po from which the hull is built are copies of like elements' compounds, so a missing competing phase is likelier than usual.", "Without spin–orbit coupling, the gap in r²SCAN+rVV10 of a compound of Pb, Bi or Po can be far wider than the real one, as it is in PbTe and Bi₂Te₃.", "With spin–orbit coupling a gap in r²SCAN+rVV10 is usually too narrow, so it needn't be nearer the real one than the gap without."], "values": {"electron_mass_mₑ": 0.55, "electron_masses_by_direction_mₑ": {"in the ab plane": 0.51, "along c": 0.64}, "electron_density_of_states_mass_mₑ": 1.4, "effective_density_of_conduction_states_at_300_K_per_cm3": 4e+19, "conduction_bottom_at": "zone-boundary point k = (0, 0.5, 1)", "distance_to_the_next_conduction_band_eV": 0.85, "hole_mass_mₑ": 0.68, "hole_masses_by_direction_mₑ": {"in the ab plane": 0.5, "along c": 2.4}, "hole_density_of_states_mass_mₑ": 1.3, "effective_density_of_valence_states_at_300_K_per_cm3": 3.7e+19, "valence_top_at": "Γ", "distance_to_the_next_valence_band_eV": 0.0}, "structure": {"cell": {"a": 4.815, "c": 27.084}, "sites": [["Cs", "3a", 0, 0, 0], ["La", "3b", 0, 0, 0.5], ["Po", "6c", 0, 0, 0.2338]], "relaxed_in": "r²SCAN+rVV10", "starting_structure": "a guess, made by putting other elements into another crystal's structure, with its cell estimated from like compounds, by learned potentials and a fit to DFT's volumes"}, "ground_state": {"method": "r²SCAN+rVV10", "program": "dft", "energy_above_hull_meV_per_atom": 0, "magnetic_order": "none"}, "notes_on_the_results": {"notes": ["Two bands meet at the valence top, to within 5 meV."]}, "run_times": {"this_property": ["r²SCAN+rVV10 single point with band energies, 3 runs (4 atoms, 50 k-points): from 17 s (bands at 42 k-points) to 39 s (bands at 213 k-points) on 4 vCPUs (Intel Xeon), summing to 80 s.", "r²SCAN+rVV10 single point with band energies, 3 runs (4 atoms, 50 k-points): from 8 s to 14 s (both of those: bands at 320 k-points) on 16 vCPUs, summing to 32 s.", "BoltzTraP2, band interpolation and Boltzmann transport (4 atoms, 4 bands, 687 irreducible k-points): 33 s on 4 vCPUs (AMD EPYC).", "Together these used 16 vCPU-minutes."]}}